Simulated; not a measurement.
{"formula": "Sc2ZrSb3", "space_group": "I4/mmm", "property": "Bader charges", "method": {"name": "r²SCAN+rVV10, with Bader's analysis of the density", "program": "our DFT code", "known_error": "In our tests on over 100 crystals, our DFT code's and VASP's mean charges of an element differed by 0.01 e in the median, and by about 0.3 e at most, in perchlorates, where our DFT code's match a calculation with all the electrons."}, "notes": ["Sites are numbered by element in the order of the structure's list, and are given only where an element's atoms differ by 0.05 e or more.", "A Bader charge is not an oxidation state: in a salt it's usually smaller, and in an alloy it also counts how the atoms share the space.", "Our own script averages the atoms' charges, and gives any maximum of the density on a bond between two like atoms of a non-metal or metalloid to those atoms.", "Electrons between the atoms, as in an electride, count as an atom's unless the density has a maximum there.", "The values leave out spin–orbit coupling."], "values": {"mean_charges_e": {"Sc": 1.56, "Zr": 1.55, "Sb": -1.56}, "charges_of_unlike_sites_e": {"Sb1": -1.51, "Sb2": -1.58}, "mean_basin_volumes_Å3": {"Sc": 12.2, "Zr": 16.2, "Sb": 36.3}}, "structure": {"cell": {"a": 4.132, "c": 17.512}, "sites": [["Sc", "4e", 0, 0, 0.3333], ["Zr", "2a", 0, 0, 0], ["Sb", "2b", 0, 0, 0.5], ["Sb", "4e", 0, 0, 0.1668]], "relaxed_in": "r²SCAN+rVV10", "starting_structure": "a calculated one from the Alexandria database"}, "ground_state": {"method": "r²SCAN+rVV10", "program": "our DFT code", "energy_above_hull_meV_per_atom": 33, "magnetic_order": "none"}, "run_times": {"this_property": ["Our DFT code, r²SCAN+rVV10 single point with Bader charges (6 atoms, 576 k-points): 10 s on 4 vCPUs (AMD EPYC)."]}}